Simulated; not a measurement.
{"formula": "Nb9O21(PO4)", "space_group": "I-4", "property": "quasiparticle band gap", "method": {"name": "G₀W₀ from r²SCAN, without phonons or spin–orbit coupling, but for the values that name the coupling", "program": "dft", "known_error": "In our tests on 47 oxides of early transition metals, G₀W₀ from r²SCAN was nearly always too wide: by 0.3 eV on average against ten band gaps, and by 1.2 against 37 edges of absorption. With Ti, V or Cr that is probably partly because our basis is incomplete."}, "notes": ["For the gap with spin–orbit coupling, each band edge is moved as the coupling moves it in r²SCAN.", "Excitons absorb light below this gap: by some tens of meV in a covalent semiconductor, by up to several tenths of an eV in an oxide, and by 1 to 4 eV where molecular ions or separate groups, such as NO₂⁻ or VO₄³⁻, hold them.", "The DFT code gives the quasiparticle levels, and our own scripts extrapolate them in plane waves and k-points and interpolate them onto a denser mesh of k-points.", "Coordinates of k are in the reciprocal axes of the conventional cell."], "structure": {"cell": {"a": 15.671, "c": 3.823}, "sites": [["Nb", "2a", 0, 0, 0], ["Nb", "8g", 0.1093, 0.2181, -0.0068], ["Nb", "8g", 0.1131, 0.6709, -0.0036], ["P", "2c", 0, 0.5, 0.25], ["O", "2b", 0, 0, 0.5], ["O", "8g", 0.0106, 0.7198, -0.0097], ["O", "8g", 0.0508, 0.4352, 0.469], ["O", "8g", 0.053, 0.116, -0.0023], ["O", "8g", 0.1128, 0.252, 0.4912], ["O", "8g", 0.1554, 0.3553, -0.0095], ["O", "8g", 0.1753, 0.7799, 0.0175]], "relaxed_in": "r²SCAN", "starting_structure": "a measured one from the Crystallography Open Database"}, "values": {"band_gap_eV": 4.02, "gap_type": "indirect", "valence_top_at": "zone-boundary point k = (0.5, 0.5, 0.5)", "conduction_bottom_at": "zone-boundary point k = (0.5, 0.5, 0)", "least_direct_gap_eV": 4.13, "least_direct_gap_at": "zone-boundary point k = (1, 0, 0)", "numerical_error_eV": 0.08, "quasiparticle_weight_at_valence_top": 0.74, "quasiparticle_weight_at_conduction_bottom": 0.79, "gap_between_the_same_states_in_r²SCAN_eV": 2.7, "gap_between_the_same_states_with_bare_exchange_eV": 13.2, "band_gap_with_spin_orbit_eV": 4.01, "least_direct_gap_with_spin_orbit_eV": 4.12}, "ground_state": {"method": "r²SCAN", "program": "dft", "energy_above_hull_meV_per_atom": 0, "band_gap_eV": 2.7, "magnetic_order": "none"}, "notes_on_the_results": {"notes": ["On 10 k-points, with the screening and the empty bands cut off at 100 eV, G₀W₀'s gap is an unconverged 3.78 eV. Extrapolating the mesh, from 5 and 10 points, changes that by 0.00 eV. Extrapolating the basis, by runs with harder PAW files and cutoffs of up to 260 eV on a coarser mesh, and by a remainder that is fitted to higher cutoffs in small cells, changes it by +0.24 eV. An edge lies between the mesh's points, where the correction is interpolated. The numerical error is about ±0.08 eV, mostly from the basis.", "Spin–orbit coupling changes r²SCAN's gap by under 0.02 eV."]}, "run_times": {"this_property": ["G₀W₀@r²SCAN quasiparticle energies with their ground state, 3 runs (35 atoms): from 57 s (3 k-points, 1,202 bands, 100 eV screening cutoff) to 3.4 min (5 k-points, 1,202 bands, 100 eV screening cutoff) on 4 vCPUs (AMD EPYC), summing to 7.6 min.", "G₀W₀@r²SCAN quasiparticle energies with their ground state, 2 runs (35 atoms): 2.6 min (3 k-points, 2,395 bands, 165 eV screening cutoff) and 3.1 min (10 k-points, 1,202 bands, 100 eV screening cutoff) on 16 vCPUs (AMD EPYC).", "G₀W₀@r²SCAN quasiparticle energies with their ground state (35 atoms, 3 k-points, 4,605 bands, 260 eV screening cutoff): 8.4 min on 60 vCPUs (Intel Xeon).", "r²SCAN single point with band energies, 2 runs (35 atoms, 24 k-points): 29 s (bands at 3 k-points) and 29 s (bands at 1 k-point) on 4 vCPUs (AMD EPYC).", "r²SCAN+SOC single point with band energies (35 atoms, 24 k-points, with a search for the band edges over many further k-points): 70 s on 16 vCPUs (AMD EPYC).", "Together these used 11 vCPU-hours."]}}